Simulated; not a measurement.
{"formula": "K2CdSn", "space_group": "Cmcm", "property": "electric field gradients and quadrupole couplings", "method": {"name": "r²SCAN", "program": "dft", "known_error": "In our tests on 74 crystals, 83 quadrupole couplings of various elements lay typically 10% from the measured ones, and within 25% four times in five, though small ones can be far off."}, "notes": ["The gradients are for atoms at rest. Vzz is the tensor's principal value of largest size. A coupling is the size of eQVzz/h, for the isotope's tabulated quadrupole moment Q (Stone, IAEA, INDC(NDS)-0833, 2021).", "Spin–orbit coupling is left out, which can move the gradients at and beside Sn. In our tests it moved some heavy elements' by next to nothing, and Bi's in Bi₂Se₃ by over half."], "caution": "The crystal's structure or ground state is in some doubt; see the notes after the results.", "structure": {"cell": {"a": 10.929, "b": 8.58, "c": 6.457}, "sites": [["K", "8g", 0.172, 0.3567, 0.25], ["Cd", "4a", 0, 0, 0], ["Sn", "4c", 0, 0.7364, 0.25]], "relaxed_in": "r²SCAN", "starting_structure": "a calculated one from the Alexandria database"}, "values": {"sites": {"K": {"Vzz_1e21_V_per_m2": -1.03, "asymmetry": 0.59, "Vzz_axis": "towards a neighbouring Sn", "isotope": "39K", "quadrupole_coupling_size_MHz": 1.5, "highest_NQR_line_MHz": 0.794}, "Cd": {"Vzz_1e21_V_per_m2": -24.3, "asymmetry": 0.18}, "Sn": {"Vzz_1e21_V_per_m2": -4.95, "asymmetry": 0.77}}}, "ground_state": {"method": "r²SCAN", "program": "dft", "energy_above_hull_meV_per_atom": 0, "magnetic_order": "none"}, "notes_on_the_results": {"notes": ["The remaining notes are on the crystal's structure and ground state.", "Learned potentials relaxed some other structures of this formula and put them higher, and DFT didn't calculate them, so one may still be lower.", "In r²SCAN, a gap as narrow as this crystal's is often half the real one, or less."]}, "run_times": {"this_property": ["r²SCAN single point with electric field gradients (8 atoms, 144 k-points): 18 s on 4 vCPUs (Intel Xeon)."]}}